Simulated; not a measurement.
{"formula": "Gd2CF2", "space_group": "P-3m1", "property": "altermagnetism and spin splitting", "method": {"name": "r²SCAN", "program": "dft", "known_error": "Its classing of a given order agreed with a second analysis for all 137 antiferromagnets in our tests, so it is as sure as the calculated order and structure."}, "notes": ["The remaining notes are on the crystal's structure and ground state.", "The gap in r²SCAN is typically 20 to 30% too narrow, by our tests.", "r²SCAN can choose the wrong magnetic order, or give one to a crystal that really has none."], "values": {"is_altermagnet": false, "largest_spin_moment_within_a_sphere_μB": 6.92}, "structure": {"cell": {"a": 3.723, "c": 6.435}, "sites": [["Gd", "2d", "1/3", "2/3", 0.2146], ["C", "1a", 0, 0, 0], ["F", "2d", "1/3", "2/3", 0.6128]], "relaxed_in": "r²SCAN", "starting_structure": "a calculated one from the Materials Project"}, "ground_state": {"method": "r²SCAN", "program": "dft", "energy_above_hull_meV_per_atom": 0, "magnetic_order": "antiferromagnetic"}, "notes_on_the_results": {"notes": ["In the calculated order, spins are opposed in 1/3 of the Gd–Gd pairs at 3.50 Å and in 2/3 at 3.72 Å. The real crystal's pattern can be another.", "It isn't an altermagnet, since a translation takes one spin's atoms to the other's, which makes the two spins' bands the same at every k-point. None of the orders that were searched is one."]}}